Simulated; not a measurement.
{"formula": "MnTeSe4", "space_group": "C2/m", "property": "band gap", "method": {"name": "HSE06, without phonons or spin–orbit coupling", "program": "dft", "known_error": "In our tests HSE06 left no gap in two magnets that are measured to have one of about 1 eV or more."}, "notes": ["The calculation keeps the crystal's symmetry, so it could miss a gap that needs orbitals or charges to order, or atoms to pair.", "The remaining notes are on the crystal's structure and ground state.", "Without a U, r²SCAN+rVV10 can turn an insulating sulfide or selenide with moments into a metal, as r²SCAN did GaV₄S₈ in our tests, though most such metals had no gap in HSE06 either.", "r²SCAN+rVV10 can give a metal moments that are too large, or that the real one lacks, and can choose the wrong order."], "structure": {"cell": {"a": 13.494, "b": 3.736, "c": 6.57, "beta": 118.49}, "sites": [["Mn", "2a", 0, 0, 0], ["Te", "2d", 0, 0.5, 0.5], ["Se", "4i", 0.1319, 0, 0.8286], ["Se", "4i", 0.377, 0, 0.7373]], "relaxed_in": "r²SCAN+rVV10", "starting_structure": "a calculated one from the Alexandria database"}, "values": {"band_gap_eV": 0.0}, "ground_state": {"method": "r²SCAN+rVV10", "program": "dft", "energy_above_hull_meV_per_atom": 50, "band_gap_eV": 0.0, "band_gap_with_spin_orbit_eV": 0.0, "magnetic_order": "ferromagnetic"}, "notes_on_the_results": {"notes": ["Neither spin has a gap at the Fermi level in HSE06."]}, "run_times": {"this_property": ["HSE06 single point with band energies, 2 runs (6 atoms, 108 k-points, bands at 7 k-points, spin-polarised): 4.3 to 4.8 min each on 16 vCPUs (AMD EPYC).", "PBEsol+U single point, 2 runs (6 atoms, 16 k-points, spin-polarised): 5 to 8 s each on 4 vCPUs (AMD EPYC).", "PBEsol+U search for the lowest filling of the orbitals (6 atoms, 16 k-points, spin-polarised, light settings): 4 s on 4 vCPUs (AMD EPYC).", "Together these used 2.4 vCPU-hours."]}}